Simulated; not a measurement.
{"formula": "YAg3Sc2Te6", "space_group": "C2/m", "property": "refractive index and optical absorption", "method": {"name": "r²SCAN+rVV10 by independent particles, moved to HSE06's gap, without excitons, local fields, phonons or spin–orbit coupling", "program": "dft", "known_error": "In our tests on 54 crystals with direct gaps over 1.2 eV, it missed the refractive index measured below the gap by 3% on average, while Abbe numbers were about a quarter too high, and absorption near the edge was often only half the measured."}, "notes": ["If p, d or f levels of Te form a band edge, spin–orbit coupling mixes them, which can brighten a weak or forbidden transition, though not one that parity forbids, and can shrink the spread between polarisations.", "The onsets share the error of HSE06's gap. In our tests on 80 compounds of Cu or Ag, HSE06 missed the measured gap by 0.35 eV on average, and was usually too narrow.", "Coordinates of k are in the reciprocal axes of the conventional cell.", "The remaining notes are on the crystal's structure and ground state.", "r²SCAN+rVV10 puts Cu's and Ag's filled d levels too high, so such a compound's gap is typically 0.6 to 1.1 eV too narrow, and can close.", "With spin–orbit coupling a gap in r²SCAN+rVV10 is usually too narrow, so it needn't be nearer the real one than the gap without."], "caution": "Some of these results are doubtful; see the notes after them.", "structure": {"cell": {"a": 7.364, "b": 12.762, "c": 7.355, "beta": 109.26}, "sites": [["Ag", "2a", 0, 0, 0], ["Ag", "4g", 0, 0.3398, 0], ["Y", "2d", 0, 0.5, 0.5], ["Sc", "4h", 0, 0.1679, 0.5], ["Te", "4i", 0.2351, 0, 0.7462], ["Te", "8j", 0.246, 0.1729, 0.2541]], "relaxed_in": "r²SCAN+rVV10", "starting_structure": "a calculated one from the Alexandria database"}, "values": {"refractive_index_at_long_wavelengths": 3.24, "electronic_permittivity": 10.5, "refractive_index_at_589_nm": 4.24, "refractive_index_at_589_nm_by_polarisation": {"perpendicular to the ab plane": 3.84, "along a": 4.43, "along b": 4.43}, "birefringence_at_long_wavelengths": 0.154, "birefringence_at_589_nm": 0.591, "abbe_number": null, "onset_of_direct_absorption_at_1_per_μm_eV": 1.74, "onset_above_band_gap_eV": 0.56, "onset_of_direct_absorption_at_10_per_μm_eV": 2.09, "direct_absorption_at_589_nm_per_μm": 11, "efficiency_of_an_ideal_solar_cell_0.5_μm_thick_by_direct_absorption_percent": 17.1}, "ground_state": {"method": "r²SCAN+rVV10", "program": "dft", "energy_above_hull_meV_per_atom": 65, "magnetic_order": "none"}, "notes_on_the_results": {"notes": ["Every transition is moved up by 0.50 eV, which makes the least direct gap 1.58 eV, as in HSE06. The band gap in HSE06 is 1.18 eV, and without phonons nothing is absorbed between the two.", "The transition across r²SCAN+rVV10's least direct gap, at a point near k = (0, 0.67, 0), is forbidden or nearly so: its Kane energy 2|p|²/m is under 0.01 eV. The first transition at that point whose mean Kane energy is 1 eV or more lies 1.64 eV higher.", "Some polarisation reaches 1 per μm at 1.71 eV, and at 1.95 eV all of them do, a spread of 0.24 eV. The first polarisation lies along b and the last perpendicular to the ab plane, 90° apart.", "Up to 9 eV, the mean ε₂, smoothed by 0.1 eV, has peaks of 11 at 2.5 eV and 15 at 4.1 eV.", "Light of 589 nm lies above the direct gap, so the index there is the real part of a complex one, which we haven't tested and which can change fast with the wavelength. The mean index doesn't rise from 656 nm to 486, where it is 3.99 and 3.82, so it has no Abbe number.", "Sunlight (AM1.5G) offers 41.0 mA/cm² above the band gap of 1.18 eV, of which a film 500 nm thick on a mirror, with no reflection at its front, absorbs 21.4 by direct transitions. With only the radiative loss of a perfect absorber with that gap, a film's efficiency would be 17.1%. With so indirect a gap a real film also absorbs with a phonon's help, as silicon does, and could be far more efficient.", "Spin–orbit coupling, which is left out, narrows the least direct gap by 0.10 eV, and may move the onsets by as much."]}, "run_times": {"this_property": ["HSE06 single point with band energies (12 atoms, 60 k-points, bands at 7 k-points): 46 s on 16 vCPUs (AMD EPYC).", "HSE06 single point (12 atoms, 60 k-points): 30 s on 16 vCPUs (AMD EPYC).", "r²SCAN+rVV10 single point with independent-particle optics (12 atoms, 108 k-points, 167 bands, k·p interpolation between the k-points): 44 s on 16 vCPUs (AMD EPYC).", "r²SCAN+rVV10 single point with independent-particle optics (12 atoms, 108 k-points, 1 k-point for the optics, 34 empty bands): 20 s on 16 vCPUs (AMD EPYC).", "Together these used 37 vCPU-minutes."]}}